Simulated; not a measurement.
{"formula": "TiV2Sn", "space_group": "Ama2", "property": "magnetic moments under pressure", "method": {"name": "r²SCAN, from cells of slightly less and more volume with the shape and atoms relaxed, at 0 K", "program": "dft", "known_error": "In our tests of r²SCAN on three strongly magnetic metals, the net moment's fall with pressure was within 12% of the measured one in two of them, but three times too small in YFe₂, and in 29 crystals whose d ln m/d ln V was 1 or more, another meta-GGA found no magnetic order in half, and typically differed by a factor of two in the rest."}, "notes": ["r²SCAN can give V, Cr or Mn moments that are too large, or that the real metal lacks, and may then make it far too soft. In one test, on ten metals in which a third or more of the atoms were of those elements and had at least 1 μB, three bulk moduli were 24 to 43% below the measured ones, and the rest within 18%.", "The values leave out spin–orbit coupling.", "The remaining notes are on the crystal's structure and ground state.", "r²SCAN can give a metal moments that are too large, or that the real one lacks, and can choose the wrong order.", "r²SCAN's large moments on V made several metals' volumes over 5% too large in our tests."], "caution": "The crystal's structure or ground state is in some doubt; see the notes after the results.", "values": {"log_moment_slope_with_log_volume": 2.56, "hydrostatic_bulk_modulus_GPa": 115}, "structure": {"cell": {"a": 5.075, "b": 7.208, "c": 7.24}, "sites": [["Ti", "4b", 0.25, 0.125, 0], ["V", "4a", 0, 0, 0.3684], ["V", "4b", 0.25, 0.375, 0.2521], ["Sn", "4b", 0.25, 0.2445, 0.6225]], "relaxed_in": "r²SCAN", "starting_structure": "a calculated one from the Open Quantum Materials Database"}, "ground_state": {"method": "r²SCAN", "program": "dft", "energy_above_hull_meV_per_atom": 121, "magnetic_order": "antiferromagnetic"}, "notes_on_the_results": {"notes": ["With 2% less and more volume (steps of 0.02 in ln V), and the shape and atoms relaxed, in the same magnetic order, the pressure changes by +2.41 and −2.20 GPa, which is a bulk modulus of 115 GPa. Each 1% of volume changes a by 0.28%, b by 0.38% and c by 0.34%.", "The integral of the spin density's size, which is 1.08 μB per atom, changes by −5.18% when squeezed and by +5.04% when stretched, so d ln m/d ln V is 2.56.", "The remaining notes are on the crystal's structure and ground state.", "The crystal lies 121 meV per atom above another structure of this formula, one from our own calculations in space group Fm-3m.", "In its magnetic order, a distortion strains the crystal by up to 1.9% and shifts atoms by up to 0.06 Å, which is averaged out in the structure that is given."]}, "run_times": {"this_property": ["r²SCAN relaxation in a fixed cell, 9 runs (16 atoms, 350 k-points, spin-polarised): from 77 s (3 steps) to 9.2 min (4 steps) on 16 vCPUs, summing to 28 min."]}}